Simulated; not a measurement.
{"formula": "MgTeO4", "space_group": "P2/c", "property": "point defect", "of": {"defect": "F on O's site", "site": ["O", "4g", 0.24, 0.1229, 0.5949]}, "method": {"name": "HSE06 supercell at one k-point, with the atoms held where r²SCAN left them after a search in PBEsol, and corrected for its size", "program": "VASP 6.6.1, with our DFT code for the band gap and the permittivities, and pydefect 0.10.1 for the correction"}, "notes": ["Charges from +1 to −1 were calculated, in a supercell of 96 atoms whose images lie 10.9 Å apart. There, at one mean-value k-point, away from Γ, VASP relaxed twelve defect structures with PBEsol, and then, with r²SCAN, the best at each charge that the defect held. A relaxation stops, often at its first step in the second functional, once it is predicted to gain under 4 meV more in the first or 8 meV in the second, and that gain is counted. One that runs out of steps may have up to 50 meV left. The size correction (after Kumagai and Oba) uses a static permittivity of 8.5 to 11.0 by axis. Of two sites it is on the one that is lowest at a charge of +1, by 0.50 eV in PBEsol. Its other charges were started only there, and on another site its levels may differ.", "VASP then ran HSE06 on three of the defect's structures and on the perfect cell, with the atoms held. Those are the states that were stable in r²SCAN or might become so, and the hybrid hasn't tested any other charge. The valence-band top is the perfect cell's highest level, moved by r²SCAN's step from its k-point to the true top, and the gap of 3.6 eV is HSE06's by our DFT code. These values leave out spin–orbit coupling, which hardly changes the ground state's gap.", "Only the nearest neighbours are listed, so longer bonds may be left out.", "The remaining notes are on the crystal's structure and ground state.", "The gap in r²SCAN is typically 20 to 30% too narrow, by our tests."], "caution": "Some of these results are doubtful; see the notes after them.", "structure": {"cell": {"a": 4.689, "b": 5.599, "c": 5.038, "beta": 93.11}, "sites": [["Mg", "2e", 0, 0.1525, 0.25], ["Te", "2f", 0.5, 0.6662, 0.25], ["O", "4g", 0.24, 0.1229, 0.5949], ["O", "4g", 0.2818, 0.395, 0.0665]], "relaxed_in": "r²SCAN", "starting_structure": "a calculated one from the Materials Project"}, "values": {"host_band_gap_eV": 3.62, "stable_charges": [1, -1], "further_charges_may_be_stable": true, "transition_levels": [{"charges": "+1/-1", "above_valence_band_eV": 2.74, "below_conduction_band_eV": 0.88}]}, "ground_state": {"method": "r²SCAN", "program": "our DFT code", "energy_above_hull_meV_per_atom": 0, "magnetic_order": "none"}, "notes_on_the_results": {"notes": ["As the Fermi level rises through the gap, the defect's charge goes from +1 to −1. (+1/−1) lies 2.74 eV above the valence-band top and 0.88 eV below the conduction-band bottom. It takes more than one electron at once, but there the charge 0 lies 0.05 eV higher, so near that a negative U isn't shown.", "Counting from the valence-band top, the study from r²SCAN's energies, in the same gap, has (+1/0) at 2.28 eV; (0/−1) unsettled at 3.39 eV. That study's energy at a charge of 0 isn't plain r²SCAN's, whose self-interaction tends to spread a carrier. The trapped electron's energy is taken from its orbital, as calculated in the same structure without that carrier. Not all of that study's levels are settled.", "At a charge of +1, it has 1 Te at 2.00 Å and 2 Mg at 2.11 to 2.25 Å, where O had 1 Te at 1.84 Å and 2 Mg at 2.02 to 2.09 Å. At a charge of −1, it has 2 Mg at 1.88 to 1.92 Å, where O had 1 Te at 1.84 Å and 2 Mg at 2.02 to 2.09 Å (of which 1 Te is now 2.36 Å away), and lies 0.4 Å off the site.", "With self-interaction taken out, the study in r²SCAN traps an electron 1.34 eV from the conduction-band bottom, at a charge of 0. Methods can differ by half an eV or more on such a carrier, even on one structure.", "HSE06 often makes so wide a gap too narrow, by a few tenths of an eV or, in the widest, by over 2 eV, so levels may lie further from one edge or both than is given, and one just inside the true gap may be missed."], "on_the_method": {"known_error": "Twenty donors' levels were 0.13 eV from measured ones on average, but the eight deeper than 0.1 eV were 0.3 off and the worst 1.2."}}, "run_times": {"this_property": ["Our DFT code, r²SCAN single point (12 atoms, 72 k-points): 8 s on 4 vCPUs (Intel Xeon Platinum 8488C).", "Our DFT code, HSE06 single point with band energies (12 atoms, 72 k-points, bands at 1 k-point): 50 s on 16 vCPUs (Intel Xeon).", "Our DFT code, r²SCAN single point with band energies (12 atoms, 160 k-points, bands at 4 k-points): 12 s on 4 vCPUs (Intel Xeon).", "Our DFT code, r²SCAN DFPT Γ-point phonons, permittivity and Born charges with their ground state (12 atoms, 108 k-points, further k-points of its own for the field's response): 76 s on 4 vCPUs (AMD EPYC).", "pydefect, finite-size charge corrections, 16 runs: 2 to 3 s each on 4 vCPUs, summing to 44 s.", "Its runs, timed or not, include those on the perfect crystal, and the semilocal search for the defect's structures."]}}